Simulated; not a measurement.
{"formula": "Ba2LaMoO6", "space_group": "C2/m", "property": "refractive index and optical absorption", "method": {"name": "r²SCAN+U by independent particles, moved to HSE06's gap, without excitons, local fields, phonons or spin–orbit coupling", "program": "dft", "known_error": "We have no test on magnets, and in our tests on 54 other crystals with direct gaps over 1.2 eV, it missed the refractive index measured below the gap by 3% on average."}, "notes": ["In a magnet one shift for all transitions is crude, and those within an ion's own shell, which colour many such crystals, are missing. r²SCAN+U misplaces the f levels of La, so the transitions from or to them are unreliable.", "The onsets share the error of HSE06's gap. In our one test on a magnet of a 4d or 5d metal HSE06's gap was about 2 eV wider than the measured one, and in 44 magnetic insulators of 3d metals it missed by 0.7 eV on average.", "The remaining notes are on the crystal's structure and ground state.", "The gap in r²SCAN+U may be too narrow, but a U on Mo or W can also open a gap in a crystal that is really a metal.", "r²SCAN+U can choose the wrong magnetic order, or give one to a crystal that really has none.", "A U can give moments to a compound with one d electron that really has none, as it does the metal SrVO₃, and VO₂, whose ions really pair.", "With a U, an order of the d orbitals can distort a crystal far more than it really does."], "caution": "Some of these results are doubtful; see the notes after them.", "values": {"refractive_index_at_long_wavelengths": 2.2, "electronic_permittivity": 4.83, "refractive_index_at_589_nm": 2.27, "refractive_index_at_589_nm_by_polarisation": {"along c": 2.24, "along b": 2.26, "perpendicular to the bc plane": 2.3}, "birefringence_at_long_wavelengths": 0.059, "birefringence_at_589_nm": 0.057, "abbe_number": null, "onset_of_direct_absorption_at_1_per_μm_eV": 3.09, "onset_above_band_gap_eV": 1.7, "onset_of_direct_absorption_at_10_per_μm_eV": 3.13, "direct_absorption_at_589_nm_per_μm": 0.61, "efficiency_of_an_ideal_solar_cell_0.5_μm_thick_by_direct_absorption_percent": 12.2}, "structure": {"cell": {"a": 8.47, "b": 8.771, "c": 6.031, "beta": 134.56}, "sites": [["Ba", "4g", 0, 0.2525, 0], ["La", "2c", 0, 0, 0.5], ["Mo", "2d", 0, 0.5, 0.5], ["O", "4h", 0, 0.2688, 0.5], ["O", "4i", 0.2292, 0, 0.3986], ["O", "4i", 0.3213, 0, 0.0408]], "relaxed_in": "r²SCAN+U (U = 2.7 eV on Mo)", "starting_structure": "a guess, made by putting other elements into another crystal's structure, and relaxing or resizing it with learned potentials"}, "ground_state": {"method": "r²SCAN+U", "program": "dft", "energy_above_hull_meV_per_atom": 18, "magnetic_order": "antiferromagnetic"}, "notes_on_the_results": {"notes": ["Every transition is moved up by 0.30 eV, which makes the least direct gap 1.43 eV, as in HSE06. The band gap in HSE06 is 1.39 eV, and without phonons nothing is absorbed between the two.", "The transition across r²SCAN+U's least direct gap is forbidden or nearly so: its Kane energy 2|p|²/m is under 0.01 eV. No transition at that point up to 3.0 eV higher has a mean Kane energy of 1 eV.", "Direct absorption that is under 1 per μm, but can still matter in a thick piece, begins at the least direct gap of 1.43 eV.", "Some polarisation reaches 1 per μm at 1.65 eV, and each has done so by 2.71 eV. But they don't all reach it at once until 3.31 eV.", "Up to 8 eV, the mean ε₂, smoothed by 0.1 eV, has peaks of 0.18 at 1.8 eV, 1.0 at 3.2 eV and 4.5 at 5.0 eV.", "Light of 589 nm lies above the direct gap, so the index there is the real part of a complex one, which we haven't tested and which can change fast with the wavelength. The mean index rises by 0.0785 from 656 to 486 nm, for an Abbe number of 16.1, which doesn't count, since the crystal absorbs at or near those wavelengths.", "Sunlight (AM1.5G) offers 33.4 mA/cm² above the band gap of 1.39 eV, of which a film 500 nm thick on a mirror, with no reflection at its front, absorbs 12.4. With only the radiative loss of a perfect absorber with that gap, a film's efficiency would be 12.2%.", "HSE06 can hold up moments and open a false gap in a compound of a 4d or 5d metal that is really a metal, as many ruthenates and molybdates are.", "The remaining notes are on the crystal's structure and ground state.", "The crystal's relaxation began in space group I4/m with 10 atoms in the primitive cell, and didn't keep that symmetry."]}, "run_times": {"this_property": ["HSE06 single point with band energies, 2 runs (20 atoms, 30 k-points, bands at 5 k-points, spin-polarised): 47 to 63 s each on 16 vCPUs (AMD EPYC).", "PBEsol+U single point, 2 runs (20 atoms, 8 k-points, spin-polarised): 8 to 10 s each on 4 vCPUs (AMD EPYC).", "PBEsol+U search for the lowest filling of the orbitals (20 atoms, 8 k-points, spin-polarised, light settings): 2.7 min on 4 vCPUs (AMD EPYC).", "r²SCAN+U single point with independent-particle optics (20 atoms, 108 k-points, 201 bands, k·p interpolation between the k-points, spin-polarised): 73 s on 16 vCPUs (AMD EPYC).", "r²SCAN+U single point with independent-particle optics (20 atoms, 108 k-points, 1 k-point for the optics, 81 empty bands, spin-polarised): 63 s on 16 vCPUs (AMD EPYC).", "Together these used 77 vCPU-minutes."]}}